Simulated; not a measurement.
{"formula": "Nb2Ru3Zn", "space_group": "Cmmm", "property": "plasma frequency and Fermi velocity", "method": {"name": "r²SCAN", "program": "The DFT code and BoltzTraP2 26.3.1", "known_error": "In our tests on 28 metals, its plasma frequencies missed the measured ones by 13% in the median and were mostly too high, most of all in the magnets Fe and FeSn, at 1.7 and 2.6 times the measured."}, "notes": ["BoltzTraP2 interpolated the bands from 360 irreducible k-points. The sums over the Fermi surface are at 300 K, without spin–orbit coupling. The plasma frequency is Drude's, unscreened. All electrons are taken to have one mean free path λ, which isn't calculated. Correlations that make electrons heavier are left out."], "structure": {"cell": {"a": 4.344, "b": 13.025, "c": 3.174}, "sites": [["Nb", "4i", 0, 0.341, 0], ["Ru", "2c", 0.5, 0, 0.5], ["Ru", "4j", 0, 0.1704, 0.5], ["Zn", "2a", 0, 0, 0]], "relaxed_in": "r²SCAN", "starting_structure": "a calculated one from the Alexandria database"}, "values": {"plasma_frequency_eV": 3.16, "rms_fermi_velocity_1e5_m_per_s": 5.0, "resistivity_times_mean_free_path_1e-16_ohm_m2": 25.6, "lowest_plasma_frequency_eV": 2.64, "highest_plasma_frequency_eV": 3.72, "resistivity_times_mean_free_path_along_best_axis_1e-16_ohm_m2": 18.6, "resistivity_times_mean_free_path_along_worst_axis_1e-16_ohm_m2": 39.5}, "ground_state": {"method": "r²SCAN", "program": "dft", "energy_above_hull_meV_per_atom": 3, "magnetic_order": "none"}, "notes_on_the_results": {"notes": ["The plasma frequency is 3.72 eV along c, 3.04 along a and 2.64 along b, with a root mean square of 3.16. On their own k-mesh, these sums have 0.23 states per eV and atom at the Fermi level.", "The resistivity times λ is 18.6 × 10⁻¹⁶ Ω m² along c, 26.4 along a and 39.5 along b, with a harmonic mean of 25.6."]}, "run_times": {"this_property": ["r²SCAN single point with band energies, 2 runs (6 atoms, 480 k-points): 16 s (bands at 152 k-points) and 18 s (bands at 320 k-points) on 4 vCPUs (AMD EPYC).", "r²SCAN single point with band energies (6 atoms, 480 k-points, bands at 360 k-points): 7 s on 16 vCPUs (AMD EPYC).", "BoltzTraP2, band interpolation and Boltzmann transport, 2 runs (6 atoms): 7 s (7 bands, 360 irreducible k-points) and 9 s (6 bands, 152 irreducible k-points) on 4 vCPUs (AMD EPYC).", "Together these used 5.2 vCPU-minutes."]}}